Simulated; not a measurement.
{"formula": "Cs2TlVOF5", "space_group": "I4mm", "property": "Bader charges", "method": {"name": "r²SCAN+U (U = 1 eV on V), with Bader's analysis of the density", "program": "our DFT code", "known_error": "In our tests on over 100 crystals, our DFT code's and VASP's mean charges of an element differed by 0.01 e in the median, and by about 0.3 e at most, in perchlorates, where our DFT code's match a calculation with all the electrons."}, "notes": ["A Bader charge is not an oxidation state: in a salt it's usually smaller, and in an alloy it also counts how the atoms share the space.", "Our own script averages the atoms' charges, and gives any maximum of the density on a bond between two like atoms of a non-metal or metalloid to those atoms.", "The values leave out spin–orbit coupling.", "The remaining notes are on the crystal's structure and ground state.", "In our tests on five chlorides and bromides, the gap in r²SCAN with a U was up to 1.5 eV too narrow. We have tested no fluoride, whose gap may be several eV too narrow.", "r²SCAN+U can choose the wrong magnetic order, or give one to a crystal that really has none.", "A U can give moments to a compound with one d electron that really has none, as it does the metal SrVO₃, and VO₂, whose ions really pair."], "caution": "The crystal's structure or ground state is in some doubt; see the notes after the results.", "values": {"mean_charges_e": {"Cs": 0.92, "Tl": 0.87, "V": 2.27, "O": -1.0, "F": -0.8}, "mean_basin_volumes_Å3": {"Cs": 34.3, "Tl": 26.6, "V": 6.9, "O": 16.3, "F": 15.0}}, "structure": {"cell": {"a": 6.519, "c": 9.096}, "sites": [["Cs", "4b", 0, 0.5, 0], ["Tl", "2a", 0, 0, 0.2506], ["V", "2a", 0, 0, 0.7631], ["O", "2a", 0, 0, 0.9438], ["F", "2a", 0, 0, 0.5397], ["F", "8c", 0.2096, 0.2096, 0.7392]], "relaxed_in": "r²SCAN+U (U = 1 eV on V)", "starting_structure": "a calculated one from the Open Quantum Materials Database"}, "ground_state": {"method": "r²SCAN+U", "program": "our DFT code", "energy_above_hull_meV_per_atom": 0, "magnetic_order": "ferromagnetic", "kind_of_order_is_decided_in_this_method": false}, "notes_on_the_results": {"notes": ["The remaining notes are on the crystal's structure and ground state.", "The magnetic order is undecided, since the lowest states are too close to rank with confidence."]}, "run_times": {"this_property": ["Our DFT code, r²SCAN+U single point with Bader charges (10 atoms, 6×6×6 k-mesh, spin-polarised): 63 s on 4 vCPUs (Intel Xeon)."]}}